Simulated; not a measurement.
{"formula": "MgCu2Zn3", "space_group": "Cmcm", "property": "orbital make-up of the electronic states", "method": {"name": "r²SCAN, with Löwdin's projections of the states", "program": "our DFT code", "known_error": "In our tests on 61 crystals, our DFT code and VASP agreed within 0.05 eV on a centre and 1 point on a share nine times in ten, but another choice of orbitals often changes a share by 10 to 60% of itself, and typically moves a centre by 0.1 eV, or by 0.3 for an early metal's d and 0.7 for a metal's p."}, "notes": ["Our DFT code projects the states on free atoms' orbitals, made orthogonal by Löwdin's method, and our own script averages over energy, so counts and shares are approximate.", "A shell's centre is the mean energy of the middle 80% of its filled states, over all its element's atoms, and its marks are the means around their 10% and 90% points. Its count includes its share of the bonds, so a formally empty shell has one too.", "In our tests against measurement (in arXiv:1505.05245 and arXiv:2007.11150), r²SCAN put the d states of Zn and Cd 1.6 to 3.2 eV too high.", "Energies are from the Fermi level, and states are counted down to −12 eV, or −17 for Zn 3d. A shell may have gaps between its marks, so its centre is a mean and needn't be a level. Weight in a distant band can pull a mark far out, and the centre too.", "Densities of states are of both spins, and are converged to about 5%, except beside narrow peaks and in dips. Those at the Fermi level are averaged over about 0.1 eV, so beside a steep edge they take in its tail."], "caution": "Some of these results are doubtful; see the notes after them.", "values": {"filled_shells": {"Cu 3d": {"electrons_per_atom": 9.8, "centre_eV": -3.54, "lower_mark_eV": -4.5, "upper_mark_eV": -2.7}, "Zn 3d": {"electrons_per_atom": 10.0, "centre_eV": -7.59, "lower_mark_eV": -8.1, "upper_mark_eV": -7.1}}, "states_at_the_fermi_level_per_eV_per_atom": 0.27, "mean_states_per_eV_per_atom_in_ranges_from_the_fermi_level": {"−1.5 to 0 eV": 0.31, "−0.3 to 0 eV": 0.32, "0 to 0.3 eV": 0.25, "0 to 1.5 eV": 0.27}, "shares_at_the_fermi_level_percent": {"Cu 3d": 8, "Zn 3d": 1, "the rest": 91}, "states_at_the_fermi_level_per_eV_per_atom_of_its_element": {"Cu 3d": 0.063, "Zn 3d": 0.006}}, "structure": {"cell": {"a": 8.681, "b": 8.251, "c": 5.027}, "sites": [["Mg", "4c", 0, 0.1208, 0.25], ["Cu", "8e", 0.2529, 0, 0], ["Zn", "4c", 0, 0.492, 0.25], ["Zn", "8g", 0.1759, 0.756, 0.25]], "relaxed_in": "r²SCAN", "starting_structure": "a calculated one from the Alexandria database"}, "ground_state": {"method": "r²SCAN", "program": "our DFT code", "energy_above_hull_meV_per_atom": 111, "magnetic_order": "none"}, "notes_on_the_results": {"notes": ["Within 1.5 eV of the Fermi level the density of states, per eV and atom and averaged over about 0.1 eV, is highest (0.35) at −0.85 eV. Within 1.5 eV of the Fermi level it is lowest (0.24) at +0.25 eV.", "The rest of the states lies in shells that aren't named, such as most elements' outer s, or in no orbital, as between the atoms. At the Fermi level it is so large that the named shells are a poor description. Most metals' empty p shells aren't projected on, so their neighbours' counts and shares take in part of that weight."]}, "run_times": {"this_property": ["Our DFT code, r²SCAN single point with density of states (12 atoms, 252 k-points, 1,573-point k-mesh for the density of states): 41 s on 16 vCPUs (Intel Xeon)."]}}